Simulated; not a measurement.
{"material": "Pm-3m PdCu₃(100) on Pnma HfSi(210)", "family": "joints between two conductors", "design": {"substrate": "HfSi", "film": "PdCu3", "fit": 1}, "method": "One abrupt interface between two stoichiometric slabs in vacuum, at 0 K, with the film strained to the substrate. Each crystal was relaxed beforehand in r²SCAN+rVV10 in VASP. The learned potential PET-MAD ranked its faces and endings, and with D3 chose the arrangement, and but for a ferromagnet set the film's thinning and inner displacements and each slab's far face, which DFT holds as they are. r²SCAN+rVV10 in our DFT code (PAW, 480 eV, dipole correction) relaxed up to 6 Å on each side of the interface, and the same atoms of each slab alone, for up to three pairs of endings. The values are those of the pair with the highest work of separation less what its two cuts cost in the potential.", "check_against_measurements": {"summary": "The works were compared with published values for 30 pairs. The 6 pairs of solid elements, whose values rest on estimated surface energies, were 0.27 J/m² off (root mean square), but the 24 of a metal on a carbide, nitride or boride, mostly measured as liquid drops and then raised by 28% (the median by which the solid metals' calculated surface energies exceed their liquids' measured surface tensions), were 1.3 J/m² too high on average, and their differences hardly beat predicting none (1.15 against 1.26 J/m²). The work functions of 41 faces, nearly all of elements, were 0.31 eV off, and 0.11 eV too low on average. Works between other compounds, and the distance, are unchecked. About a fifth of the library was added after this comparison: most of its magnets, ordered alloys and semimetals, every crystal of over 24 atoms, and those with Pr, Nd or a noble gas.", "properties": {"work of separation": {"bar": "missed, with an error in a change of 1.18 J/m², against a bar of 0.45 and 1.44 for predicting no change", "least_change_taken_as_resolved": "1.45 J/m²"}, "contact potential": {"bar": "missed, with an error in a change of 0.41 eV, against a bar of 0.30 and 0.82 for predicting no change", "least_change_taken_as_resolved": "0.45 eV"}}}, "known_limit": "Where a line on other endings gives only their values, their warnings weren't printed. Such an ending may have a field, charge in its bands, next to no gap or rearranged atoms, as about half of those in a test of junctions did.", "warnings": ["Nothing tests whether the two crystals would react, or whether this interface could be grown. Other faces, endings or oxygen contents can give very different values."], "substrate": {"formula": "HfSi", "space_group": "Pnma", "lattice_lengths_A": [6.853, 3.761, 5.218], "face": "(210)", "cells_in_the_ending": 1, "outer_planes_before_relaxing": "Hf₂Si₂, Hf₂Si₂ at 0.8 Å, Hf₂Si₂ at 2.6 Å", "bare_work_function_eV": 4.21}, "film": {"formula": "PdCu3", "space_group": "Pm-3m", "lattice_lengths_A": [3.665, 3.665, 3.665], "face": "(100)", "cells_in_the_ending": 1, "outer_planes_before_relaxing": "PdCu, Cu₂ at 1.8 Å", "bare_work_function_eV": 4.94}, "fit": "4 cells of PdCu₃(100) on 1 of HfSi(210), with [011] along [001], in 53.1 Å² and 104 atoms; the film is strained by +0.7% and −1.8% in the plane and +0.9% along its normal", "values": {"work_of_separation_J_per_m2": 3.53, "shortest_distance_across_A": 2.41, "contact_potential_eV": 0.73}, "standard_errors": {}, "definitions": {"work_of_separation_J_per_m2": "The energy to part the interface into two relaxed slabs, with the film still strained.", "shortest_distance_across_A": "The shortest distance between an atom of the substrate and one of the film.", "contact_potential_eV": "The film's work function less the substrate's, on the bare faces that join."}, "search": ["the learned potential PET-MAD, with D3's dispersion, relaxed 32 placings of 2 pairs of endings, and has a work of separation of 3.92 J/m² for this one", "HfSi ends, before relaxing and in one cell of its face, in Hf₂Si₂, Hf₂Si₂ at 0.8 Å, Hf₂Si₂ at 2.6 Å", "PdCu₃ ends, before relaxing and in one cell of its face, in PdCu, Cu₂ at 1.8 Å"], "other_endings": ["in the same DFT with PdCu₃ ending in Cu₂, PdCu at 1.8 Å, which ranks 0.32 J/m² behind: contact potential +0.46 eV and work of separation 3.22 J/m²"], "bonding": "shortest distance across 2.41 Å (Pd–Si, the film's atom first); contacts within 1.17 times their covalent radii and 0.7 Å of both atoms' shortest: Pd–Si 11.3 per nm² at 2.41–2.57 Å, Cu–Si 7.5 per nm² at 2.43–2.61 Å, Cu–Hf 11.3 per nm² at 2.68–2.99 Å, Pd–Hf 15.1 per nm² at 2.70–3.08 Å", "structure": {"cell_A": [[5.218, 0.0, 0.0], [0.0, 10.176, 0.0], [0.0, 0.0, 40.32]], "symbols": "Si Si Hf Hf Hf Hf Si Si Si Si Hf Hf Hf Hf Si Si Si Si Hf Hf Hf Hf Si Si Si Si Hf Hf Hf Hf Si Si Si Si Hf Hf Hf Hf Si Si Cu Cu Pd Cu Cu Cu Pd Cu Cu Cu Pd Cu Cu Cu Pd Cu Cu Cu Pd Cu Cu Cu Pd Cu Cu Cu Pd Cu Cu Cu Pd Cu Cu Cu Pd Cu Cu Cu Pd Cu Cu Cu Pd Cu Cu Cu Pd Cu Cu Cu Pd Cu Cu Cu Pd Cu Cu Cu Pd Cu Cu Cu Pd Cu", "substrate_atoms": 40, "positions_from_the_learned_potential_A": [[1.86, 7.06, 7.32], [0.75, 1.98, 7.32], [0.63, 9.51, 7.73], [1.98, 4.42, 7.73], [4.55, 6.49, 8.2], [3.27, 1.4, 8.2], [3.29, 8.87, 8.06], [4.54, 3.78, 8.06], [1.93, 9.81, 9.99], [0.67, 4.72, 9.99], [0.64, 2.03, 10.12], [1.97, 7.12, 10.12], [4.58, 9.17, 10.63], [3.24, 4.08, 10.64], [3.33, 1.4, 10.84], [4.49, 6.49, 10.84], [1.88, 2.33, 12.51], [0.73, 7.42, 12.51], [0.65, 4.73, 12.67], [1.95, 9.82, 12.67], [4.56, 1.72, 13.18], [3.26, 6.81, 13.18], [3.34, 4.12, 13.34], [4.49, 9.21, 13.34], [1.89, 5.04, 15.04], [0.72, 10.13, 15.03], [0.64, 7.45, 15.19], [1.98, 2.36, 15.19], [4.58, 4.41, 15.77], [3.25, 9.5, 15.77], [3.3, 6.8, 15.83], [4.53, 1.72, 15.83], [1.93, 7.72, 17.61], [0.68, 2.63, 17.61], [0.59, 10.13, 17.71], [2.03, 5.04, 17.72], [4.61, 7.12, 18.09], [3.23, 2.04, 18.09], [3.19, 9.54, 18.53], [4.64, 4.45, 18.53], [5.22, 9.61, 33.0], [5.22, 1.98, 33.0], [3.91, 0.7, 31.22], [1.3, 0.71, 31.21], [5.21, 9.61, 29.38], [5.22, 1.98, 29.38], [3.91, 0.71, 27.56], [1.3, 0.71, 27.56], [5.22, 9.61, 25.71], [5.22, 1.98, 25.71], [3.97, 0.7, 23.86], [1.36, 0.71, 23.91], [0.2, 9.61, 22.06], [0.08, 2.01, 22.08], [4.28, 0.74, 20.21], [1.64, 0.68, 20.17], [5.22, 4.52, 33.0], [5.22, 7.06, 33.0], [3.91, 5.79, 31.22], [1.3, 5.79, 31.21], [5.21, 4.52, 29.38], [5.22, 7.06, 29.38], [3.91, 5.79, 27.56], [1.3, 5.79, 27.56], [5.22, 4.52, 25.71], [5.22, 7.07, 25.71], [3.86, 5.79, 23.86], [1.25, 5.8, 23.91], [5.12, 4.52, 22.05], [5.22, 7.06, 22.06], [3.55, 5.83, 20.21], [0.97, 5.77, 20.18], [2.61, 1.98, 33.0], [2.61, 4.52, 33.0], [1.3, 3.25, 31.22], [3.91, 3.25, 31.21], [2.6, 1.97, 29.38], [2.61, 4.52, 29.38], [1.3, 3.25, 27.56], [3.91, 3.25, 27.56], [2.61, 1.98, 25.71], [2.61, 4.52, 25.71], [1.28, 3.25, 23.91], [3.89, 3.25, 23.88], [2.61, 1.96, 22.06], [2.41, 4.52, 22.06], [1.15, 3.19, 19.97], [3.76, 3.27, 20.41], [2.61, 7.07, 33.0], [2.61, 9.61, 33.0], [1.3, 8.34, 31.22], [3.91, 8.34, 31.21], [2.6, 7.06, 29.38], [2.61, 9.61, 29.38], [1.3, 8.34, 27.56], [3.91, 8.34, 27.56], [2.61, 7.07, 25.71], [2.61, 9.61, 25.71], [1.33, 8.34, 23.91], [3.94, 8.34, 23.89], [2.53, 7.1, 22.08], [2.71, 9.6, 22.06], [1.46, 8.28, 19.97], [4.07, 8.36, 20.41]], "relaxed_positions_A": [[1.86, 7.06, 7.32], [0.75, 1.98, 7.32], [0.63, 9.51, 7.73], [1.98, 4.42, 7.73], [4.55, 6.49, 8.2], [3.27, 1.4, 8.2], [3.29, 8.87, 8.06], [4.54, 3.78, 8.06], [1.93, 9.81, 9.99], [0.67, 4.72, 9.99], [0.64, 2.03, 10.12], [1.97, 7.12, 10.12], [4.58, 9.17, 10.63], [3.24, 4.08, 10.64], [3.33, 1.4, 10.84], [4.49, 6.49, 10.84], [1.88, 2.33, 12.51], [0.73, 7.42, 12.51], [0.65, 4.73, 12.67], [1.95, 9.82, 12.67], [4.56, 1.72, 13.18], [3.26, 6.81, 13.18], [3.34, 4.12, 13.34], [4.49, 9.21, 13.34], [1.88, 5.09, 15.04], [0.73, 10.18, 15.04], [0.64, 7.49, 15.2], [1.97, 2.41, 15.2], [4.57, 4.47, 15.76], [3.26, 9.56, 15.76], [3.32, 6.86, 15.84], [4.51, 1.77, 15.84], [1.92, 7.82, 17.6], [0.69, 2.73, 17.6], [0.59, 10.22, 17.72], [2.02, 5.13, 17.72], [4.6, 7.21, 18.12], [3.23, 2.12, 18.12], [3.2, 9.62, 18.56], [4.63, 4.53, 18.56], [5.22, 9.65, 33.07], [5.22, 2.02, 33.07], [3.91, 0.74, 31.29], [1.3, 0.74, 31.28], [5.21, 9.65, 29.45], [5.22, 2.02, 29.45], [3.91, 0.75, 27.63], [1.31, 0.75, 27.63], [5.22, 9.65, 25.78], [5.22, 2.02, 25.78], [3.98, 0.74, 23.92], [1.37, 0.75, 23.97], [0.24, 9.66, 22.1], [0.08, 2.05, 22.12], [4.3, 0.8, 20.22], [1.66, 0.71, 20.24], [5.22, 4.56, 33.07], [5.22, 7.1, 33.07], [3.91, 5.83, 31.29], [1.3, 5.83, 31.28], [5.21, 4.56, 29.45], [5.22, 7.1, 29.45], [3.91, 5.83, 27.63], [1.31, 5.83, 27.63], [5.22, 4.56, 25.78], [5.22, 7.11, 25.78], [3.85, 5.83, 23.92], [1.24, 5.84, 23.97], [5.09, 4.56, 22.11], [5.22, 7.09, 22.11], [3.53, 5.89, 20.22], [0.95, 5.8, 20.24], [2.61, 2.02, 33.07], [2.61, 4.56, 33.07], [1.3, 3.29, 31.29], [3.91, 3.29, 31.28], [2.61, 2.01, 29.45], [2.61, 4.56, 29.45], [1.31, 3.29, 27.63], [3.91, 3.29, 27.63], [2.61, 2.02, 25.78], [2.61, 4.56, 25.78], [1.27, 3.29, 23.96], [3.87, 3.29, 23.93], [2.61, 2.01, 22.11], [2.37, 4.57, 22.1], [1.11, 3.21, 19.96], [3.72, 3.33, 20.46], [2.61, 7.1, 33.07], [2.61, 9.65, 33.07], [1.3, 8.38, 31.29], [3.91, 8.38, 31.28], [2.61, 7.1, 29.45], [2.61, 9.65, 29.45], [1.31, 8.38, 27.63], [3.91, 8.38, 27.63], [2.61, 7.11, 25.78], [2.61, 9.65, 25.78], [1.34, 8.38, 23.96], [3.95, 8.38, 23.93], [2.53, 7.14, 22.12], [2.74, 9.65, 22.1], [1.5, 8.3, 19.96], [4.11, 8.42, 20.46]], "largest_force_eV_per_A": 0.012}, "run_times": ["structure search with the learned potential PET-MAD and D3 (104 atoms): 213 s on 16 vCPUs (AMD EPYC).", "r²SCAN+rVV10 relaxation of a slab in our DFT code, 5 runs (40 to 104 atoms): 23 to 386 s each on 16 vCPUs (AMD EPYC).", "r²SCAN+rVV10 single point of a slab in our DFT code, 5 runs (40 to 104 atoms): 34 to 591 s each on 16 vCPUs (AMD EPYC, Intel Xeon)."]}